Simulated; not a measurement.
{"formula": "RuI3Br", "space_group": "P2_1/m", "property": "refractive index and optical absorption", "method": {"name": "r²SCAN+rVV10 by independent particles, moved to HSE06's gap, without excitons, local fields, phonons or spin–orbit coupling", "program": "dft", "known_error": "In our test on PbTe, whose gap spin–orbit coupling nearly closes, this method falsely made it a solar cell of 28% efficiency."}, "notes": ["Spin–orbit coupling, which is left out, may change the gap and this spectrum.", "The onsets share the error of HSE06's gap. In our one test on a magnet of a 4d or 5d metal HSE06's gap was about 2 eV wider than the measured one, and in 44 magnetic insulators of 3d metals it missed by 0.7 eV on average.", "The remaining notes are on the crystal's structure and ground state.", "Without a U, the gap in r²SCAN+rVV10 of a compound with moments on an open d shell can be several times too narrow.", "With spin–orbit coupling a gap in r²SCAN+rVV10 is usually too narrow, so it needn't be nearer the real one than the gap without.", "The magnetic orders were compared without spin–orbit coupling, which is strong on Ru, and can change which is lowest.", "r²SCAN+rVV10 can choose the wrong magnetic order, or give one to a crystal that really has none."], "caution": "Some of these results are doubtful; see the notes after them.", "values": {"refractive_index_at_long_wavelengths": 3.61, "electronic_permittivity": 13.0, "refractive_index_at_589_nm": 2.52, "refractive_index_at_589_nm_by_polarisation": {"at 37° from a": 2.28, "along b": 2.6, "at 33° from c": 2.83}, "birefringence_at_long_wavelengths": 0.455, "birefringence_at_589_nm": 0.551, "abbe_number": null, "onset_of_direct_absorption_at_1_per_μm_eV": 1.0, "onset_above_band_gap_eV": 0.32, "onset_of_direct_absorption_at_10_per_μm_eV": 1.16, "direct_absorption_at_589_nm_per_μm": 30, "efficiency_of_an_ideal_solar_cell_0.5_μm_thick_by_direct_absorption_percent": 18.0}, "structure": {"cell": {"a": 6.153, "b": 7.946, "c": 6.549, "beta": 93.3}, "sites": [["Ru", "2e", 0.0099, 0.25, 0.0105], ["I", "2e", 0.2855, 0.25, 0.3241], ["I", "4f", 0.2221, 0.0002, 0.8272], ["Br", "2e", 0.7411, 0.25, 0.7073]], "relaxed_in": "r²SCAN+rVV10", "starting_structure": "a calculated one from the Alexandria database"}, "ground_state": {"method": "r²SCAN+rVV10", "program": "dft", "energy_above_hull_meV_per_atom": 26, "magnetic_order": "antiferromagnetic"}, "notes_on_the_results": {"notes": ["Spin–orbit coupling takes much of r²SCAN+rVV10's gap, so this spectrum, which lacks it, may be far from the real one.", "Every transition is moved up by 0.61 eV, which makes the least direct gap 0.93 eV, as in HSE06. The band gap in HSE06 is 0.68 eV, and without phonons nothing is absorbed between the two.", "The transition across r²SCAN+rVV10's least direct gap is forbidden or nearly so: its Kane energy 2|p|²/m is under 0.01 eV. The first transition at that point whose mean Kane energy is 1 eV or more lies 2.37 eV higher.", "The polarisations' onsets lie close together: their spread, from where one reaches 1 per μm to where all do, is 0.07 eV.", "Up to 8 eV, the mean ε₂, smoothed by 0.1 eV, has peaks of 21 at 1.4 eV and 9.7 at 3.0 eV.", "Light of 589 nm lies above the direct gap, so the index there is the real part of a complex one, which we haven't tested and which can change fast with the wavelength. The mean index rises by 0.1470 from 656 to 486 nm, for an Abbe number of 10.4, which doesn't count, since the crystal absorbs at or near those wavelengths.", "Sunlight (AM1.5G) offers 61.1 mA/cm² above the band gap of 0.68 eV, of which a film 500 nm thick on a mirror, with no reflection at its front, absorbs 49.3 by direct transitions. With only the radiative loss of a perfect absorber with that gap, a film's efficiency would be 18.0%. That is as uncertain as the absorption near the edge.", "The shift exceeds the gap that it corrects, so the strength of the absorption near the edge is uncertain. Where that absorption is strong, the index is uncertain too, even at long wavelengths. In a magnet one shift for all transitions is crude, and those within an ion's own shell, which colour many such crystals, are missing. Local fields would lower the index and the absorption most for light polarised perpendicular to its chains. If p, d or f levels of I form a band edge, spin–orbit coupling mixes them, which can brighten a weak or forbidden transition, though not one that parity forbids."]}, "run_times": {"this_property": ["HSE06 single point with band energies, 3 runs (20 atoms, 12 k-points, spin-polarised): from 68 s (bands at 5 k-points) to 1.9 min (bands at 9 k-points) on 32 vCPUs (Intel Xeon), summing to 4.7 min.", "PBEsol+U single point, 4 runs (20 atoms, 4 k-points, spin-polarised): 17 to 38 s each on 4 vCPUs (Intel Xeon), summing to 94 s.", "PBEsol+U search for the lowest filling of the orbitals (20 atoms, 4 k-points, spin-polarised, light settings): 20 min on 16 vCPUs (Intel Xeon).", "r²SCAN+rVV10 single point with independent-particle optics (20 atoms, 144 k-points, 36-point k-mesh for the optics, 279 bands, k·p interpolation between the k-points, spin-polarised): 4.2 min on 16 vCPUs (Intel Xeon).", "r²SCAN+rVV10 single point with independent-particle optics (20 atoms, 144 k-points, 1 k-point for the optics, 47 empty bands, spin-polarised): 2.4 min on 16 vCPUs (Intel Xeon).", "Together these used 9.6 vCPU-hours."]}}